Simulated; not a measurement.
{"material": "amorphous SiO₂/largely crystalline HfO₂ with an oxide layer of 75% Na and 25% Ta", "family": "dipole layers between amorphous silica and largely crystalline hafnia", "design": {"dopant": "Na", "codopant": "Ta", "share": 25}, "added_cations_1e14_per_cm2": {"Na": 5.44, "Ta": 1.81}, "method": "Learned potentials made this structure. NEP89 quenched the two films, and PET-MAD relaxed them, and then, with every mass set to 25 u, melted the middle of the stack at 5000 K, held it at 3200 K for 4.5 ps, cooled it to 1400 K in 9 ps and then to 100 K, and relaxed it. r²SCAN at 500 eV (PAW, Γ point, dipole correction) then relaxed it for up to 12 steps, towards 0.12 eV/Å. Atoms tagged 0 stayed where the potentials put them, and those tagged 2 moved as one body. The undoped stacks' and crystalline oxides' values were calculated beforehand in the DFT code, with the same PAW files. A threshold shift is the vacuum step of a blank, which is the same stack with a layer of HfO₂, less this stack's.", "check_against_measurements": "This method missed its check: for six elements, differences between mean shifts were 0.32 V off, where 0.25 was allowed and predicting no change gives 0.44. That supports a large change's direction, and not its size. The other quantities are unchecked. No measured shift was compared for Na.", "limits": "There is no silicon channel, gate metal or fixed charge, and the layer was put at the interface by hand. The potentials have no explicit long-range electrostatics. PET-MAD's energies favour large dipoles more than r²SCAN's do, so it probably exaggerates differences between layers. The slab's free faces can set its gap. The melt's height is fixed by an assumed volume for each oxide, which the added thickness mostly repeats.", "note": "This is one small glass. Its step scatters from glass to glass by 0.6 to 1.2 V, depending on the layer, so only the mean of many is a prediction. A state's shares are as the DFT code divides it among the atoms, and another division would give other shares.", "zero_of_the_shifts": "The blank only adds HfO₂ to HfO₂, which should shift nothing, yet its vacuum step lies 0.26 ± 0.05 V from that of the stack with no layer, for an unknown cause. So the zero of these shifts is unsure by about that much, and those from the blank were mostly more negative than the measured ones.", "threshold_shift_of_all_cells_V": {"mean": -1.334, "standard_error": 0.088, "cells": 127, "mean_from_the_stack_with_no_layer": -1.066}, "r2SCAN": {"vacuum_step_hafnia_less_silica_eV": -1.782, "slab_gap_eV": 3.333, "highest_filled_state_shares": {"O": 0.94, "Si": 0.04, "Hf": 0.0, "Na": 0.02, "Ta": 0.0}, "lowest_empty_state_shares": {"O": 0.33, "Si": 0.0, "Hf": 0.16, "Na": 0.01, "Ta": 0.49}, "threshold_shift_V": 0.102, "largest_force_left_eV_per_angstrom": 0.589, "dopants": {"Na": {"effective_coordination_number": 3.58, "oxygen_bond_angstrom": 2.384, "share_of_its_oxygens_on_Si": 0.65, "share_of_its_oxygens_on_Hf": 0.35}, "Ta": {"effective_coordination_number": 4.7, "oxygen_bond_angstrom": 1.951, "share_of_its_oxygens_on_Si": 0.09, "share_of_its_oxygens_on_Hf": 0.82}}, "Si_O_Si_bridges": 45, "oxygens_on_one_Si": 6, "O_O_bonds": 0}, "structure_from_the_learned_potentials": {"cell_angstrom": [10.5, 10.5, 29.0], "elements": "O O Si O O Si O Si Si O O O Si O O O O O O O O O O Si O O O O O Si Si O Si Si O O O O Si O O O O Si Si O Si Si Si O O Si Si O Si O O O Si O O O Si O Si O O Si O O O Si O O Hf O O O Hf O Hf O O O O O O Hf O O Hf O O O O O Hf O Hf O Hf O Hf O Hf Hf O Hf Hf Hf O Hf O O Hf O O Hf O Hf O Hf O O O O O O O O Hf Hf O Hf O O O O Hf O Hf O O O O Na O O Na O O O Na O Na Na Ta Na Ta O", "tags": "1011100100000111101111000110011001011110001000101000001011010010000110101212212112111221121111211222112222122221212121221122122111121112222112121111111111111111", "positions_angstrom": [[6.437, 6.517, 11.067], [4.267, 9.809, 8.979], [2.867, 0.751, 12.239], [1.268, 1.064, 12.533], [1.981, 3.563, 12.008], [1.011, 0.326, 6.932], [6.202, 9.382, 7.058], [8.864, 9.61, 12.229], [4.406, 6.244, 7.4], [1.91, 1.123, 5.83], [3.037, 5.492, 7.791], [6.726, 3.792, 5.371], [10.164, 8.204, 6.819], [0.761, 6.582, 10.638], [8.628, 10.21, 13.66], [1.974, 7.377, 12.612], [9.809, 2.694, 11.738], [7.624, 4.59, 7.789], [2.134, 8.879, 10.335], [3.917, 1.493, 13.113], [3.051, 9.668, 12.686], [2.89, 0.818, 10.583], [8.337, 10.475, 8.049], [10.288, 6.881, 9.36], [7.386, 8.302, 9.097], [2.232, 3.982, 9.586], [7.599, 8.696, 11.724], [5.408, 3.419, 7.652], [9.9, 5.67, 8.354], [2.862, 8.402, 11.699], [4.968, 6.487, 11.843], [10.489, 1.35, 7.637], [3.357, 1.663, 6.357], [3.163, 3.962, 10.93], [8.288, 2.269, 6.717], [0.642, 2.923, 14.104], [3.86, 5.381, 11.313], [5.225, 0.822, 15.691], [7.519, 7.596, 10.533], [9.252, 4.658, 5.867], [2.946, 2.609, 7.638], [0.332, 9.541, 6.206], [6.131, 3.885, 12.824], [2.288, 4.052, 7.966], [7.985, 3.82, 6.398], [8.599, 2.178, 9.353], [8.656, 1.784, 10.94], [4.647, 9.438, 7.438], [2.768, 10.127, 9.505], [0.233, 6.815, 6.184], [1.908, 10.267, 8.156], [6.268, 4.406, 8.642], [8.918, 1.454, 7.955], [4.84, 5.424, 6.034], [0.411, 7.176, 12.154], [10.433, 8.205, 8.433], [4.304, 7.878, 11.283], [6.615, 3.979, 10.119], [7.622, 9.087, 7.712], [8.948, 6.874, 10.355], [4.16, 0.255, 6.584], [5.475, 5.844, 8.609], [0.753, 2.615, 12.517], [4.175, 7.852, 7.19], [10.364, 5.351, 6.822], [8.543, 8.26, 6.659], [1.026, 4.237, 6.965], [6.023, 3.176, 11.426], [4.456, 2.959, 10.889], [4.233, 2.712, 5.44], [9.13, 0.246, 11.079], [5.255, 3.833, 6.056], [5.782, 0.766, 20.064], [6.724, 0.792, 23.569], [6.883, 2.306, 19.468], [6.727, 4.291, 23.579], [1.473, 0.79, 23.57], [8.03, 7.899, 19.886], [2.768, 9.532, 23.201], [9.835, 1.198, 16.269], [6.685, 6.222, 19.467], [9.494, 2.54, 21.81], [6.751, 7.943, 17.844], [9.988, 4.518, 16.075], [5.746, 2.401, 17.795], [9.165, 7.792, 23.622], [6.772, 6.038, 21.617], [4.353, 3.921, 18.089], [8.369, 5.635, 18.596], [6.769, 9.542, 21.612], [1.628, 6.246, 19.517], [3.457, 2.041, 18.792], [0.169, 7.542, 19.966], [5.327, 7.744, 19.947], [6.773, 2.548, 21.615], [2.864, 4.564, 19.254], [9.782, 4.308, 18.097], [1.521, 6.036, 21.617], [2.771, 2.536, 23.203], [6.725, 7.793, 23.571], [6.658, 9.427, 19.478], [8.688, 2.723, 18.659], [8.02, 9.538, 23.196], [4.241, 9.534, 21.81], [0.107, 0.79, 22.096], [8.021, 2.538, 23.2], [2.739, 7.687, 18.559], [8.021, 6.039, 23.202], [2.769, 6.034, 23.205], [0.106, 7.789, 22.096], [3.914, 7.786, 23.628], [1.389, 3.502, 15.799], [3.919, 4.284, 23.629], [7.94, 0.265, 18.709], [5.355, 7.786, 22.1], [0.466, 1.114, 19.769], [4.243, 6.036, 21.817], [9.792, 0.781, 18.094], [1.472, 7.786, 23.572], [0.11, 4.289, 22.1], [0.856, 2.946, 17.731], [4.721, 7.769, 17.74], [9.165, 0.786, 23.621], [9.492, 9.54, 21.804], [4.954, 9.844, 18.123], [3.913, 0.781, 23.623], [1.523, 2.546, 21.616], [7.118, 1.908, 11.474], [0.361, 4.362, 19.907], [2.54, 0.209, 16.839], [1.896, 8.831, 17.017], [5.36, 4.288, 22.104], [5.898, 4.183, 19.811], [1.738, 2.657, 19.556], [3.412, 3.259, 16.397], [4.245, 2.538, 21.816], [1.519, 9.537, 21.614], [9.168, 4.287, 23.623], [5.354, 0.786, 22.098], [10.456, 9.286, 17.836], [9.346, 7.602, 18.348], [1.476, 4.288, 23.578], [0.443, 6.185, 17.855], [9.493, 6.039, 21.813], [5.163, 6.582, 13.405], [0.184, 0.056, 14.455], [3.677, 8.216, 16.18], [9.125, 7.129, 16.285], [4.775, 3.003, 14.346], [10.214, 6.336, 13.425], [10.199, 8.623, 12.16], [1.02, 8.023, 15.446], [5.161, 10.069, 13.685], [1.767, 5.391, 15.425], [3.273, 6.803, 14.458], [7.816, 1.029, 15.177], [0.038, 6.373, 15.346], [7.247, 5.687, 13.349], [4.308, 0.89, 17.231], [5.181, 5.784, 17.896]]}, "structure_after_r2SCAN": {"cell_angstrom": [10.5, 10.5, 29.0], "elements": "O O Si O O Si O Si Si O O O Si O O O O O O O O O O Si O O O O O Si Si O Si Si O O O O Si O O O O Si Si O Si Si Si O O Si Si O Si O O O Si O O O Si O Si O O Si O O O Si O O Hf O O O Hf O Hf O O O O O O Hf O O Hf O O O O O Hf O Hf O Hf O Hf O Hf Hf O Hf Hf Hf O Hf O O Hf O O Hf O Hf O Hf O O O O O O O O Hf Hf O Hf O O O O Hf O Hf O O O O Na O O Na O O O Na O Na Na Ta Na Ta O", "tags": "1011100100000111101111000110011001011110001000101000001011010010000110101212212112111221121111211222112222122221212121221122122111121112222112121111111111111111", "positions_angstrom": [[6.402, 6.587, 11.114], [4.267, 9.809, 8.979], [2.755, 0.888, 12.227], [1.174, 1.262, 12.521], [1.932, 3.71, 11.963], [1.011, 0.326, 6.932], [6.202, 9.382, 7.058], [8.912, 9.677, 12.179], [4.406, 6.244, 7.4], [1.91, 1.123, 5.83], [3.037, 5.492, 7.791], [6.726, 3.792, 5.371], [10.164, 8.204, 6.819], [0.771, 6.621, 10.634], [8.7, 10.457, 13.529], [1.972, 7.422, 12.641], [9.687, 2.744, 11.648], [7.624, 4.59, 7.789], [2.261, 8.848, 10.364], [3.788, 1.686, 13.074], [2.88, 9.826, 12.749], [2.822, 0.851, 10.569], [8.337, 10.475, 8.049], [10.288, 6.881, 9.36], [7.386, 8.302, 9.097], [2.217, 3.97, 9.573], [7.652, 8.716, 11.748], [5.408, 3.419, 7.652], [9.9, 5.67, 8.354], [2.869, 8.506, 11.824], [4.933, 6.482, 11.891], [10.489, 1.35, 7.637], [3.357, 1.663, 6.357], [3.147, 4.06, 10.904], [8.288, 2.269, 6.717], [0.312, 3.287, 13.893], [3.808, 5.533, 11.133], [5.132, 1.272, 15.502], [7.525, 7.624, 10.548], [9.252, 4.658, 5.867], [2.946, 2.609, 7.638], [0.332, 9.541, 6.206], [6.412, 3.699, 12.864], [2.288, 4.052, 7.966], [7.985, 3.82, 6.398], [8.599, 2.178, 9.353], [8.62, 1.734, 10.885], [4.647, 9.438, 7.438], [2.772, 10.134, 9.508], [0.233, 6.815, 6.184], [1.908, 10.267, 8.156], [6.268, 4.406, 8.642], [8.918, 1.454, 7.955], [4.84, 5.424, 6.034], [0.419, 7.232, 12.14], [10.433, 8.205, 8.433], [4.386, 8.021, 11.704], [6.623, 3.986, 10.129], [7.622, 9.087, 7.712], [8.942, 6.872, 10.365], [4.16, 0.255, 6.584], [5.475, 5.844, 8.609], [0.643, 2.801, 12.411], [4.175, 7.852, 7.19], [10.364, 5.351, 6.822], [8.543, 8.26, 6.659], [1.026, 4.237, 6.965], [6.076, 3.136, 11.424], [4.461, 3.081, 10.98], [4.233, 2.712, 5.44], [9.164, 0.223, 10.949], [5.255, 3.833, 6.056], [5.775, 1.24, 19.877], [6.666, 1.277, 23.386], [6.786, 2.802, 19.266], [6.669, 4.776, 23.395], [1.415, 1.275, 23.386], [7.953, 8.364, 19.689], [2.711, 10.017, 23.017], [10.271, 1.807, 16.042], [6.583, 6.7, 19.27], [9.436, 3.025, 21.626], [6.706, 8.344, 17.656], [9.785, 4.729, 15.997], [5.665, 2.881, 17.61], [9.108, 8.277, 23.438], [6.714, 6.523, 21.434], [4.255, 4.356, 17.909], [8.284, 6.074, 18.489], [6.711, 10.026, 21.428], [1.535, 6.691, 19.329], [3.435, 2.48, 18.748], [0.094, 8.007, 19.75], [5.264, 8.244, 19.767], [6.715, 3.033, 21.432], [2.765, 5.0, 19.074], [9.678, 4.746, 18.016], [1.463, 6.521, 21.434], [2.713, 3.02, 23.02], [6.667, 8.278, 23.387], [6.623, 9.924, 19.251], [8.606, 3.112, 18.456], [7.962, 10.023, 23.012], [4.183, 10.019, 21.626], [0.049, 1.274, 21.912], [7.964, 3.023, 23.016], [2.66, 8.114, 18.355], [7.963, 6.524, 23.019], [2.712, 6.518, 23.021], [0.048, 8.274, 21.913], [3.856, 8.271, 23.444], [1.056, 3.473, 15.707], [3.861, 4.769, 23.446], [7.978, 0.638, 18.44], [5.297, 8.271, 21.916], [0.385, 1.527, 19.618], [4.186, 6.521, 21.633], [9.832, 1.268, 17.901], [1.415, 8.27, 23.389], [0.052, 4.774, 21.916], [0.722, 3.333, 17.734], [4.669, 8.271, 17.562], [9.108, 1.271, 23.437], [9.434, 10.025, 21.62], [4.907, 10.323, 17.917], [3.856, 1.266, 23.439], [1.466, 3.03, 21.433], [7.055, 1.779, 11.364], [0.286, 4.845, 19.782], [2.441, 0.582, 16.632], [1.844, 9.191, 16.806], [5.302, 4.773, 21.92], [5.776, 4.641, 19.633], [1.724, 3.104, 19.431], [3.289, 3.369, 16.32], [4.188, 3.023, 21.632], [1.461, 10.022, 21.43], [9.111, 4.772, 23.44], [5.297, 1.271, 21.914], [10.386, 9.737, 17.548], [9.242, 8.056, 18.13], [1.418, 4.773, 23.394], [0.352, 6.564, 17.672], [9.436, 6.524, 21.63], [5.072, 6.129, 13.426], [0.247, 0.054, 14.35], [3.635, 8.6, 15.966], [9.055, 7.395, 16.137], [4.596, 3.452, 14.111], [10.171, 6.407, 13.365], [10.253, 8.705, 12.144], [0.993, 8.203, 15.323], [5.223, 10.476, 13.642], [1.607, 5.431, 15.44], [3.259, 6.843, 14.523], [8.342, 2.183, 14.167], [0.003, 6.548, 15.294], [7.339, 5.678, 13.25], [4.175, 1.411, 16.972], [5.06, 6.24, 17.723]]}, "run_times": ["melt and quench of 2 cells with the learned potential PET-MAD, 64 runs (160 atoms): 1,994 to 6,026 s each on 4 vCPUs (AMD EPYC, Intel Xeon).", "r²SCAN relaxation, 127 runs (160 atoms): 106 to 1,113 s each on 16 vCPUs (AMD EPYC, Intel Xeon).", "HSE06 single point, 4 runs (160 atoms): 590 to 739 s each on 16 vCPUs (AMD EPYC, Intel Xeon)."]}